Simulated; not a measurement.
{"formula": "Ti6GaAl", "space_group": "P-6m2", "property": "orbital make-up of the electronic states", "method": {"name": "r²SCAN, with Löwdin's projections of the states", "program": "our DFT code", "known_error": "In our tests on 61 crystals, our DFT code and VASP agreed within 0.05 eV on a centre and 1 point on a share nine times in ten, but another choice of orbitals often changes a share by 10 to 60% of itself, and typically moves a centre by 0.1 eV, or by 0.3 for an early metal's d and 0.7 for a metal's p."}, "notes": ["Our DFT code projects the states on free atoms' orbitals, made orthogonal by Löwdin's method, and our own script averages over energy, so counts and shares are approximate.", "A shell's centre is the mean energy of the middle 80% of its filled states, over all its element's atoms, and its marks are the means around their 10% and 90% points. Its count includes its share of the bonds, so a formally empty shell has one too.", "Energies are from the Fermi level, and states are counted down to −17 eV. A shell may have gaps between its marks, so its centre is a mean and needn't be a level. Weight in a distant band can pull a mark far out, and the centre too.", "Densities of states are of both spins, and are converged to about 5%, except beside narrow peaks and in dips. Those at the Fermi level are averaged over about 0.1 eV, so beside a steep edge they take in its tail.", "The rest of the states lies in shells that aren't named, such as most elements' outer s, or in no orbital, as between the atoms. Most metals' empty p shells aren't projected on, so their neighbours' counts and shares take in part of that weight."], "caution": "The crystal's structure or ground state is in some doubt; see the notes after the results.", "values": {"filled_shells": {"Ti 3d": {"electrons_per_atom": 2.9, "centre_eV": -1.2, "lower_mark_eV": -3.1, "upper_mark_eV": -0.2}, "Ga 4s": {"electrons_per_atom": 1.2, "centre_eV": -6.85, "lower_mark_eV": -7.8, "upper_mark_eV": -4.2}, "Ga 4p": {"electrons_per_atom": 2.7, "centre_eV": -2.47, "lower_mark_eV": -4.4, "upper_mark_eV": -1.0}, "Al 3p": {"electrons_per_atom": 2.6, "centre_eV": -2.35, "lower_mark_eV": -4.2, "upper_mark_eV": -0.9}}, "states_at_the_fermi_level_per_eV_per_atom": 0.38, "mean_states_per_eV_per_atom_in_ranges_from_the_fermi_level": {"−1.5 to 0 eV": 1.06, "−0.3 to 0 eV": 1.23, "0 to 0.3 eV": 0.42, "0 to 1.5 eV": 1.03}, "shares_at_the_fermi_level_percent": {"Ti 3d": 87, "Al 3p": 3, "Ga 4p": 2, "the rest": 8}, "states_at_the_fermi_level_per_eV_per_atom_of_its_element": {"Ti 3d": 0.45, "Ga 4s": 0.011, "Ga 4p": 0.064, "Al 3p": 0.085}}, "structure": {"cell": {"a": 5.717, "c": 4.636}, "sites": [["Ti", "3j", 0.4966, 0.5034, 0], ["Ti", "3k", 0.8372, 0.1628, 0.5], ["Ga", "1a", 0, 0, 0], ["Al", "1d", "1/3", "2/3", 0.5]], "relaxed_in": "r²SCAN", "starting_structure": "a calculated one from the Open Quantum Materials Database"}, "ground_state": {"method": "r²SCAN", "program": "our DFT code", "energy_above_hull_meV_per_atom": 0, "magnetic_order": "ferrimagnetic", "kind_of_order_is_decided_in_this_method": false}, "notes_on_the_results": {"notes": ["Within 1.5 eV of the Fermi level the density of states, per eV and atom and averaged over about 0.1 eV, is highest (1.98) at +0.90 eV. It stays above half of that from +0.38 to +1.03 eV. Within 1.5 eV of the Fermi level it is lowest (0.34) at +0.05 eV.", "The remaining notes are on the crystal's structure and ground state.", "DFT often gives a metal weak moments that the real one lacks, so this one's may not be real."]}, "run_times": {"this_property": ["Our DFT code, r²SCAN single point with density of states (8 atoms, 392 k-points, 2,366-point k-mesh for the density of states, spin-polarised): 40 s on 16 vCPUs (AMD EPYC)."]}}